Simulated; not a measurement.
{"formula": "BaGa2Ge2O8", "space_group": "P2_1/c", "property": "the electronic and static permittivities, Born charges and optical vibrations at Γ", "method": {"name": "the dielectric response, starting from the crystal as relaxed in r²SCANh", "program": "our DFT code", "run_in": "r²SCANh", "as_run": ["Our DFT code calculated the response to a field and the vibrations at Γ by perturbation theory in r²SCANh, for the relaxed crystal. The force constants come from a coarser k-mesh than usual, and are corrected by the change that r²SCAN shows between the two."], "by_quantity": ["birefringence: r²SCANh, of the electrons alone, at long wavelengths; in size", "refractive index: r²SCANh, of the electrons alone, at long wavelengths"], "in_general": "Perturbation theory gives the electronic permittivity and, except in most magnets, the Born charges. Where it can't take the ground state's functional, another stands in. Harmonic vibrations give the ions' part. Against measurements, r²SCAN's electronic permittivity was typically 5% off (HSE06's 2%), at worst 31% high or 66% low, and the top frequency 3%. Across 120 crystals, r²SCAN's static permittivity was typically 4% off below 20, and 21% above. Our DFT code gives the electrons' response and force constants. A repeat uses VASP. Our own scripts take slopes where runs give only forces or Berry phases, impose symmetry and sum rules, find the modes, and apply Gonze and Lee's formulas."}, "notes": ["Our DFT code calculated the response to a field and the vibrations at Γ by perturbation theory in r²SCANh, for the relaxed crystal. The force constants come from a coarser k-mesh than usual, and are corrected by the change that r²SCAN shows between the two."], "structure": {"cell": {"a": 8.784, "b": 9.927, "c": 9.354, "beta": 90.34}, "sites": [["Ba", "4e", 0.2498, 0.088, 0.1091], ["Ga", "4e", 0.0711, 0.6921, 0.0611], ["Ga", "4e", 0.4327, 0.0794, 0.7293], ["Ge", "4e", 0.063, 0.083, 0.7357], ["Ge", "4e", 0.4387, 0.6963, 0.0644], ["O", "4e", 0.0056, 0.0772, 0.3033], ["O", "4e", 0.058, 0.6336, 0.6257], ["O", "4e", 0.0625, 0.1911, 0.5903], ["O", "4e", 0.2446, 0.0872, 0.8133], ["O", "4e", 0.2608, 0.6443, 0.0071], ["O", "4e", 0.4306, 0.1903, 0.5754], ["O", "4e", 0.4418, 0.6364, 0.6237], ["O", "4e", 0.4929, 0.0896, 0.3002]], "relaxed_in": "r²SCANh", "starting_structure": "a measured one from the Crystallography Open Database"}, "values": {"electronic_permittivity": 2.77, "static_permittivity": 7.0, "refractive_index": 1.665, "birefringence": 0.021, "lowest_optical_vibration_at_Γ_in_cm⁻¹": 53, "highest_vibration_at_Γ_without_the_longitudinal_shift_in_cm⁻¹": 904, "highest_vibration_at_Γ_with_the_longitudinal_shift_in_cm⁻¹": 922}, "notes_on_the_results": {"notes": ["Electronic permittivity ε∞, with the ions held: 2.80 along b, and from 2.73 to 2.78 in the plane of a and c, with a mean of 2.77. Well below the gap and above the vibrations, the mean gives a refractive index of 1.665, and the birefringence is 0.021.", "Born charges in e, as means over directions, with their range over an element's sites: Ba +2.70, Ga +2.76 to +2.81, Ge +3.13 to +3.18, O −1.87 to −1.72.", "Static permittivity, with the ions free and the cell held: 6.87 along b, and from 7.06 to 7.13 in the plane of a and c, with a mean of 7.02. Of the 4.25 that the ions add to the mean, 0.38 comes from the vibration at 103 cm⁻¹ (kinetic energy 56% Ba, 16% Ge, 15% Ga and 13% O). The lowest vibration that adds 0.1 or more is at 53 cm⁻¹ (38% O, 28% Ge and 27% Ga), and adds 0.22. The polar vibrations' mean frequency, weighted by what each adds and taken over inverse squares, is 127 cm⁻¹.", "Optical vibrations at Γ, without the longitudinal shift, run from 53 to 904 cm⁻¹, and number 153. The lowest one's kinetic energy is 38% O, 28% Ge and 27% Ga, and the highest one's 91% O. With the field that a long polar wave brings, the highest frequency in any direction is 922 cm⁻¹."]}, "run_times": {"this_calculation": ["Our DFT code, r²SCANh DFPT Γ-point phonons with their ground state (52 atoms, 4 k-points): 1.9 h on 32 vCPUs (AMD EPYC).", "Our DFT code, r²SCAN DFPT Γ-point phonons with their ground state, 2 runs (52 atoms): 4.4 min (4 k-points) and 5.0 min (16 k-points) on 16 vCPUs.", "Our DFT code, r²SCANh single point (52 atoms, 4 k-points): 25 s on 16 vCPUs (AMD EPYC).", "Our DFT code, r²SCANh DFPT permittivity and Born charges with their ground state (52 atoms, 4 k-points): 16 min on 32 vCPUs (Intel Xeon).", "Together these used 73 vCPU-hours."]}}